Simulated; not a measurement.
{"formula": "Cs4HgAs2", "space_group": "R-3m", "property": "relaxed structure and formation energy", "method": {"name": "r²SCAN+rVV10", "program": "our DFT code"}, "notes": ["A learned potential took the relaxation's first steps, and DFT finished it. No distortion of lower symmetry was looked for, except any that an order of spins or orbitals brings, so the crystal may be unstable against one.", "The values with spin–orbit coupling rest on a further run, with no atom moved. All the others leave it out. In our tests on six compounds, our DFT code and VASP differed by 0.01 eV per atom on average in the coupling's effect on the formation energy.", "The hull is built from a list of measured and predicted phases of these elements, in the same method. Most of those were relaxed by a learned potential and then loosely by DFT, which in a few left the potential's cell as it was.", "A label such as Cs1 counts that element's sites, in the structure's order.", "Our list of phases has no other structure of this formula, so none was compared.", "Without spin–orbit coupling, a narrow gap in r²SCAN+rVV10 of a compound of Sb, Te, Hg or Tl can be too wide as well as too narrow."], "structure": {"cell": {"a": 6.223, "c": 29.002}, "sites": [["Cs", "6c", 0, 0, 0.2076], ["Cs", "6c", 0, 0, 0.3796], ["Hg", "3a", 0, 0, 0], ["As", "6c", 0, 0, 0.0857]], "relaxed_in": "r²SCAN+rVV10", "before_relaxation": {"source": "a calculated one, made by putting other elements into a structure from the Materials Project or the Crystallography Open Database and relaxing it with the learned potential PET-OMat", "space_group": "R-3m", "cell": {"a": 6.379, "c": 29.39}, "sites": [["Cs", "6c", 0, 0, 0.2078], ["Cs", "6c", 0, 0, 0.3829], ["Hg", "3a", 0, 0, 0], ["As", "6c", 0, 0, 0.0861]]}}, "values": {"formation_energy_eV_per_atom": -0.578, "energy_above_hull_meV_per_atom": 0, "cohesive_energy_eV_per_atom": 2.0, "band_gap_eV": 0.9, "gap_is_direct": false, "least_direct_gap_eV": 1.2, "density_g_per_cm3": 4.52, "volume_Å3_per_atom": 46.31, "magnetic_order": "none", "formation_energy_with_spin_orbit_eV_per_atom": -0.591, "band_gap_with_spin_orbit_eV": 0.89, "least_direct_gap_with_spin_orbit_eV": 1.11, "dimensions_of_bonding": 3, "is_polar": false, "nearest_neighbours_Å": {"Hg–As": 2.48, "Cs–As": 3.54}, "neighbours": {"Cs1": "4 As (1 at 3.54 and 3 at 3.78 Å) [CsAs₄ tetrahedron]", "Cs2": "3 As at 3.77 Å [CsAs₃, with angles of 111°]", "Hg": "2 As at 2.48 Å (180° apart)", "As": "1 Hg at 2.48 Å and 7 Cs (1 at 3.54, 3 at 3.77 and 3 at 3.78 Å) [AsHgCs₇ cube]"}, "shortest_distances_of_other_pairs_Å": {"Cs–Hg": 3.84}, "lowest_mixture_of_other_formulas": [{"formula": "Cs2As", "space_group": "Pnma", "share_of_atoms": 0.571, "formation_energy_eV_per_atom": -0.535, "structure_is_by_analogy": true}, {"formula": "Cs5As4", "space_group": "C2/m", "share_of_atoms": 0.214, "formation_energy_eV_per_atom": -0.624, "structure_is_by_analogy": true}, {"formula": "CsHg2", "space_group": "Imma", "share_of_atoms": 0.214, "formation_energy_eV_per_atom": -0.282, "structure_is_from": "the Materials Project"}], "energy_above_that_mixture_meV_per_atom": -78}, "notes_on_the_results": {"notes": ["The formation energy is relative to bcc Cs, solid Hg and grey As.", "The relaxed crystal is itself among the listed phases, one built by analogy with a form of K₄HgAs₂.", "No moments survive from a start with parallel spins.", "The band gap is indirect, from the zone-boundary point k = (0.5, 0, 0.5) to Γ. The least direct gap lies at Γ. Here k is in the reciprocal axes of the conventional cell."], "on_the_method": {"known_error": "On compounds with a large volume per atom in our tests, it missed measured formation enthalpies by 0.06 eV per atom and volumes by 1.7% on average. Its competing phases and elements may have used any of our builds. Put on one zero, their energies agreed within 0.13 meV per atom in nine of ten, but about one magnetic run in fifty ended in another state."}}, "run_times": {"relaxation_and_ground_state": ["The learned potential PET-MAD, first guess at the structure, which DFT may not use (7 atoms): 9 s on 4 vCPUs (AMD EPYC).", "Our DFT code, r²SCAN+rVV10 single point, 3 runs (7 atoms): from 16 s (32 k-points) to 27 s (32 k-points, spin-polarised) on 4 vCPUs (Intel Xeon), summing to 66 s.", "Our DFT code, r²SCAN+rVV10 relaxation (7 atoms, 64 k-points, 6 steps): 23 s on 4 vCPUs (Intel Xeon).", "Our DFT code, r²SCAN+rVV10 relaxation (7 atoms, 108 k-points, 2 steps): 4 s on 16 vCPUs (AMD EPYC).", "Our DFT code, r²SCAN+rVV10 single point with band energies, 2 runs (7 atoms, 108 k-points): 24 s (bands at 9 k-points) and 33 s (bands at 49 k-points) on 4 vCPUs (Intel Xeon).", "Our DFT code, r²SCAN+rVV10+SOC single point with band energies (7 atoms, 32 k-points, bands at 10 k-points): 9 s on 16 vCPUs (Intel Xeon).", "Together these used 14 vCPU-minutes."]}}